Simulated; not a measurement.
{"formula": "Th4Ge3N2", "space_group": "C2/m", "property": "optical response and colour of a metal", "method": {"name": "r²SCAN", "program": "dft", "known_error": "In our tests on 21 metals, its reflectance near 633 nm missed the measured one by 4 percentage points in the median, but by 19 to 28 in copper, TiN and AuAl₂, and in an earlier test by 38 in VN."}, "notes": ["The spectrum is that of independent particles, without local fields or spin–orbit coupling. The free electrons' damping isn't calculated, but taken as 0.1 eV. The transitions between bands are smeared by 0.1 eV, and their lifetimes, which would smooth peaks and dips, are left out.", "A reflectance is a flat surface's at normal incidence, and the colour is that of its mirror reflection in daylight. They and ε are means over polarisations. The film is free-standing and has that mean ε, and the sunlight is AM1.5G. The sphere is far smaller than the wavelength, and a value for a range is a mean over photon energy. The dip is the lowest clear local minimum from 390 to 750 nm, and its place is only rough."], "caution": "The crystal's structure or ground state is in some doubt; see the notes after the results.", "values": {"unscreened_plasma_energy_of_free_electrons_eV": null, "polarisation_of_plasmon_and_onset": "none, as they are those of the mean ε", "lowest_plasmon_eV": null, "interband_onset_eV": null, "reflectance_percent": {"450 nm": 44, "550 nm": 40, "633 nm": 43, "650 nm": 44}, "permittivity_at_633_nm": {"ε1": 7.0, "ε2": 14}, "dip_in_reflectance": {"wavelength_nm": 510, "reflectance_percent": 38}, "interband_ε2": {"0.5 eV": 25, "0.75 eV": 24, "1 eV": 14, "1.25 eV": 14, "1.5 eV": 16, "2 eV": 14, "3 eV": 14, "5 eV": 7.6}, "colour_CIELAB": {"L*": 70, "a*": 5, "b*": -2, "C*": 6}, "sunlight_absorbed_by_an_opaque_piece_percent": 56, "daylight_through_a_10_nm_film_percent": 34, "width_of_hyperbolic_range_eV": 0.0, "absorption_of_a_small_sphere_in_water_um2_per_um3": {"400 to 700 nm": 12, "700 to 1350 nm": 4.5}, "mean_interband_ε2_from_800_to_2500_nm": 18}, "structure": {"cell": {"a": 13.409, "b": 4.175, "c": 9.617, "beta": 126.3}, "sites": [["Th", "4i", 0.1064, 0, 0.3869], ["Th", "4i", 0.3055, 0, 0.8624], ["Ge", "2a", 0, 0, 0], ["Ge", "4i", 0.4019, 0, 0.3444], ["N", "4i", 0.3122, 0, 0.6394]], "relaxed_in": "r²SCAN", "starting_structure": "a calculated one from the Alexandria database"}, "ground_state": {"method": "r²SCAN", "program": "dft", "energy_above_hull_meV_per_atom": 41, "magnetic_order": "none"}, "notes_on_the_results": {"notes": ["In this method it is a semimetal, whose few free carriers depend on how the Fermi level is smeared. Their plasma energy comes out about 1.2 eV (1.5 along b, 1.3 nearly perpendicular to the bc plane and 0.5 at 8° from c), which is too rough to count as a value, and the plasmon gets none either.", "Up to 8 eV, the mean ε₂ of the transitions between bands has local peaks of 25 at 0.6 eV, 17 at 1.7 eV and 16 at 2.8 eV. It is already over 1 at 0.3 eV, the lowest energy that is looked at, so no onset is given.", "At 633 nm, depending on the polarisation, the reflectance runs from 42 to 45%, a contrast of 3 points.", "The absorption of a small sphere of it in water has no strong, clear peak between 0.5 and 5 eV, but rises to 49 μm² per μm³ by 5 eV. The sphere's plasmon needs ε₁ near −3.5 and a small ε₂.", "From 3.44 eV to 4.78 eV, ε₁ is negative for one polarisation and positive for another, and that is the widest of several such stretches. But to count as hyperbolic it has to be larger in size than ε₂ in both, and no such range is 0.05 eV wide. Within that stretch it comes nearest at 3.88 eV, where ε is −2.5 + 10i perpendicular to the ab plane and 3.1 + 11i along a.", "The remaining notes are on the crystal's structure and ground state.", "The ground state's bands, in r²SCAN, touch or overlap only slightly, and that functional can close a real gap."]}, "run_times": {"this_property": ["r²SCAN single point with independent-particle optics (9 atoms, 300 k-points, 160 bands, k·p interpolation between the k-points): 3.9 min on 4 vCPUs (Intel Xeon)."]}}